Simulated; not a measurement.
{"formula": "C16H20NiO10", "space_group": "P-1", "property": "relaxed structure and formation energy", "method": {"name": "r²SCAN+rVV10", "program": "dft", "known_error": "On molecular and organic crystals with hydrogen in our tests, none with a Hubbard U, it put 14 formation energies 0.1 eV per atom below their measured enthalpies, and made volumes 5% too small, on average. Its competing phases and elements may have used one too. Put on one zero, their energies agreed within 0.13 meV per atom in nine of ten, but about one magnetic run in fifty ended in another state."}, "notes": ["The hull is built from a list of measured and predicted phases of these elements, in the same method. Most of those were relaxed by a learned potential and then loosely by DFT, which in a few left the potential's cell as it was.", "In our tests the cohesive energies of 22 transition metals missed by 0.4 eV per atom on average, and a compound carries its elements' errors in proportion.", "The formation energy leaves out zero-point energy, which matters with so much hydrogen.", "An organic compound can lie far above the hull and still keep, since its bonds change only over high barriers.", "The groups are judged by their atoms' distances, and leave out bonds to metals.", "A label such as H1 counts that element's sites, in the structure's order.", "Our list of phases has no other structure of this formula, so none was compared.", "Without a U, the gap in r²SCAN+rVV10 of a compound with moments on an open d shell can be several times too narrow.", "r²SCAN+rVV10 can choose the wrong magnetic order, or give one to a crystal that really has none."], "caution": "Some of these results are doubtful; see the notes after them.", "values": {"formation_energy_eV_per_atom": -0.53, "energy_above_hull_meV_per_atom": 151, "cohesive_energy_eV_per_atom": 4.86, "band_gap_eV": 2.86, "gap_is_direct": false, "least_direct_gap_eV": 3.05, "density_g_per_cm3": 1.81, "volume_Å3_per_atom": 8.4, "magnetic_order": "ferromagnetic", "kind_of_order_is_decided_in_this_method": false, "net_moment_μB_per_formula_unit": 2.0, "covalent_groups_of_non_metals_per_formula_unit": {"C16H12O6": 1, "H2O": 4}, "dimensions_of_bonding": 1, "is_polar": false, "nearest_neighbours_Å": {"H–O": 0.98, "H–C": 1.08, "C–O": 1.26, "C–C": 1.38, "Ni–O": 2.03}, "neighbours": {"Ni": "6 O (2 at 2.03, 2 at 2.04 and 2 at 2.07 Å) [NiO₆ octahedron]", "H1, H2, H4, H6, H7 and H10": "1 C at 1.08 to 1.10 Å", "H3 and H5": "1 O at 0.98 to 0.99 Å, facing 1 O at 1.71 to 1.72 Å (O–H···O 158 to 159°)", "H8": "1 O at 0.98 Å, facing 1 O at 1.85 Å (O–H···O 154°)", "H9": "1 O at 0.98 Å, facing 1 O at 2.05 Å (O–H···O 132°)", "C1, C4, C6 and C8": "1 H at 1.08 to 1.09 Å and 2 C at 1.38 to 1.40 Å (C–C–C 120 to 122°)", "C2": "3 C (2 at 1.40 and 1 at 1.48 Å)", "C3": "2 O at 1.26 Å (126° apart) and 1 C at 1.51 Å", "C5": "2 H at 1.09 and 1.10 Å (109° apart), 1 O at 1.42 Å and 1 C at 1.51 Å (O–C–C 109°)", "C7": "1 O at 1.36 Å and 2 C at 1.39 and 1.40 Å", "O1": "1 C at 1.26 Å", "O2": "1 C at 1.26 Å and 1 Ni at 2.04 Å (C–O–Ni 128°)", "O3 and O4": "2 H at 0.98 to 0.99 Å (109 to 110° apart) and 1 Ni at 2.03 to 2.07 Å", "O5": "2 C at 1.36 and 1.42 Å (117° apart)"}, "lowest_mixture_of_other_formulas": [{"formula": "H2O", "space_group": "R-3", "share_of_atoms": 0.638, "formation_energy_eV_per_atom": -1.067, "structure_is_from": "the Materials Project"}, {"formula": "C", "share_of_atoms": 0.34}, {"formula": "Ni", "share_of_atoms": 0.021}], "energy_above_that_mixture_meV_per_atom": 151}, "measured": ["The calculation began from the structure of COD 7238161 (Ji et al., CrystEngComm, 2010, doi:10.1039/b926324a).", "Measured: volume 8.92 Å³/atom (293 K, diffraction)."], "structure": {"cell": {"a": 4.836, "b": 5.519, "c": 14.979, "alpha": 86.72, "beta": 82.6, "gamma": 85.11}, "sites": [["Ni", "1a", 0, 0, 0], ["H", "2i", 0.0593, 0.6736, 0.4024], ["H", "2i", 0.087, 0.3101, 0.302], ["H", "2i", 0.258, 0.6335, 0.944], ["H", "2i", 0.227, 0.2747, 0.7204], ["H", "2i", 0.2275, 0.3009, 0.8791], ["H", "2i", 0.2821, 0.63, 0.5026], ["H", "2i", 0.346, 0.4603, 0.2283], ["H", "2i", 0.4373, 0.7216, 1.0176], ["H", "2i", 0.4438, 0.0657, 0.876], ["H", "2i", 0.437, 0.4217, 0.3749], ["C", "2i", 0.0768, 0.161, 0.6019], ["C", "2i", 0.0856, 0.9839, 0.5377], ["C", "2i", 0.0755, 0.2662, 0.1619], ["C", "2i", 0.239, 0.1342, 0.6719], ["C", "2i", 0.2356, 0.2933, 0.2407], ["C", "2i", 0.2663, 0.7756, 0.5489], ["C", "2i", 0.4191, 0.9252, 0.6807], ["C", "2i", 0.4306, 0.7448, 0.6188], ["O", "2i", 0.1423, 0.5943, 0.8421], ["O", "2i", 0.1732, 0.1072, 0.1068], ["O", "2i", 0.2506, 0.6862, 0.0062], ["O", "2i", 0.3089, 0.1659, 0.9154], ["O", "2i", 0.4282, 0.0868, 0.2489]], "relaxed_in": "r²SCAN+rVV10", "before_relaxation": {"source": "a measured one from the Crystallography Open Database", "space_group": "P-1", "cell": {"a": 4.9, "b": 5.723, "c": 15.147, "alpha": 88.52, "beta": 83.76, "gamma": 83.35}, "sites": [["Ni", "1a", 0, 0, 0], ["H", "2i", 0.0441, 0.7101, 0.4017], ["H", "2i", 0.1218, 0.3079, 0.2929], ["H", "2i", 0.2085, 0.6344, 0.9588], ["H", "2i", 0.2172, 0.2415, 0.7147], ["H", "2i", 0.229, 0.1298, 0.8671], ["H", "2i", 0.2787, 0.6651, 0.5067], ["H", "2i", 0.3443, 0.4322, 0.2321], ["H", "2i", 0.4312, 0.7036, 0.9802], ["H", "2i", 0.4494, 0.0974, 0.906], ["H", "2i", 0.4622, 0.3893, 0.3756], ["C", "2i", 0.0738, 0.1515, 0.6026], ["C", "2i", 0.0829, 0.9835, 0.5384], ["C", "2i", 0.091, 0.268, 0.1596], ["C", "2i", 0.2314, 0.1236, 0.6727], ["C", "2i", 0.2493, 0.2923, 0.2392], ["C", "2i", 0.2634, 0.7828, 0.5488], ["C", "2i", 0.4087, 0.9234, 0.6812], ["C", "2i", 0.4221, 0.7499, 0.6191], ["O", "2i", 0.1203, 0.5872, 0.8437], ["O", "2i", 0.1807, 0.1094, 0.1052], ["O", "2i", 0.2643, 0.7005, 0.002], ["O", "2i", 0.2852, 0.1644, 0.9158], ["O", "2i", 0.4443, 0.0901, 0.2462]]}}, "notes_on_the_results": {"notes": ["DFT reaches this structure both by itself and after a learned potential has taken the relaxation's first steps. No distortion of lower symmetry was looked for, except any that an order of spins or orbitals brings, so the crystal may be unstable against one.", "Another state ties with parallel spins, which are shown by convention.", "The lowest orders that were compared lie within 1 meV per magnetic atom of each other, so in this method the crystal would order only below about 10 K, if at all, unless other pairs of spins couple more strongly.", "Its volume ends 6% smaller than in the measured structure from which it began. The calculation leaves out thermal and zero-point expansion.", "The strongest bonds, judged by their lengths, form chains, and the shortest contact between those is H–O at 1.71 Å. Between atoms other than H it is O–O at 2.65 Å.", "The formation energy is relative to ferromagnetic fcc Ni, H₂ molecules, graphite and O₂ molecules.", "The magnetic order is undecided, since the lowest states are too close to rank with confidence.", "The band gap runs from the top of the valence bands at the zone-boundary point k = (0.5, 0, 0) in the minority spin to the bottom of the conduction bands at Γ in the other. The least direct gap within one spin lies at the zone-boundary point k = (0.5, 0, 0.5). Here k is in the reciprocal axes of the conventional cell."]}, "run_times": {"relaxation_and_ground_state": ["The learned potential PET-OMat, first guess at the structure, which DFT may not use (47 atoms): 17 s on 4 vCPUs (Intel Xeon).", "r²SCAN+rVV10 single point, 16 runs: from 9 s (47 atoms, 24 k-points, light settings) to 18 s (94 atoms, 20 k-points, spin-polarised, light settings) on 16 vCPUs (AMD EPYC), summing to 3.5 min.", "r²SCAN+rVV10 relaxation, 5 runs (spin-polarised): from 13 s (47 atoms, 24 k-points, 2 steps) to 65 s (47 atoms, 24 k-points, 17 steps) on 16 vCPUs (AMD EPYC), summing to 3.6 min.", "r²SCAN+rVV10 single point with band energies, 2 runs (47 atoms, 112 k-points, spin-polarised): 32 s (bands at 37 k-points) and 47 s (bands at 102 k-points) on 16 vCPUs (AMD EPYC).", "Together these used 2.2 vCPU-hours."]}}